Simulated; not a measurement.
{"formula": "RbNaZn2P2", "space_group": "P-3m1", "property": "point defect", "of": {"defect": "Na on Zn's site"}, "method": {"name": "r²SCAN supercell at one k-point, searched from several starting structures in PBEsol, corrected for its size, and set against HSE06's band edges", "program": "VASP 6.6.1, with our DFT code for the band edges and the permittivity, and pydefect 0.10.1 for the correction", "known_error": "This sort of defect wasn't checked systematically, but donors' levels deeper than 0.1 eV were 0.4 eV from measured ones on average, and anion vacancies' 0.6 eV, and localised holes were up to 0.8 eV too deep; formation energies were 0.5 eV off for Schottky and Frenkel pairs, nearly all in halides, and a like calculation of neutral oxygen vacancies was 0.8 eV off."}, "notes": ["Charges from +1 to −1 were calculated, in a supercell of 54 atoms whose images lie 11.9 Å apart. There, at one mean-value k-point, away from Γ, VASP relaxed nine defect structures with PBEsol, and then, with r²SCAN, the best at each charge that the defect held. A relaxation stops, often at its first step in the second functional, once it is predicted to gain under 4 meV more in the first or 8 meV in the second, and that gain is counted. One that runs out of steps may have up to 50 meV left. The size correction (after Kumagai and Oba) uses a static permittivity of 8.8 to 13.1 by axis.", "Only the nearest neighbours are listed, so longer bonds may be left out.", "The remaining notes are on the crystal's structure and ground state.", "The gap in r²SCAN is typically 20 to 30% too narrow, by our tests."], "caution": "Some of these results are doubtful; see the notes after them.", "values": {"host_band_gap_eV": 1.61, "stable_charges": [0, -1], "further_charges_may_be_stable": true, "transition_levels": [{"charges": "0/-1", "above_valence_band_eV": 0.68, "below_conduction_band_eV": 0.93}], "formation_energy_with_fermi_level_at_valence_band_top_eV": {"0": 1.38, "-1": 2.07}, "formation_energy_with_fermi_level_in_mid_gap_eV": 1.26, "growth_for_these_energies": {"favours_the_defect": "most", "chemical_potentials_from_elements_at_0_K_eV": {"Na": -0.44, "Zn": -0.56}, "in_equilibrium_with": ["solid RbZnP (structure by analogy)", "solid Rb₂P₃ from the Materials Project", "solid Na₁₁Zn₂P₅ (structure by analogy)"]}, "opposite_growth": {"chemical_potentials_from_elements_at_0_K_eV": {"Na": -0.88, "Zn": -0.03}, "in_equilibrium_with": ["solid RbZnP (structure by analogy)", "solid NaZn₁₃ from the Materials Project", "solid RbZn₄P₃ from the Materials Project"], "adds_to_formation_energy_eV": 0.96}, "unpaired_electrons": {"0": 1, "-1": 0}}, "structure": {"cell": {"a": 4.046, "c": 9.678}, "sites": [["Rb", "1a", 0, 0, 0], ["Na", "1b", 0, 0, 0.5], ["Zn", "2d", "1/3", "2/3", 0.2854], ["P", "2d", "1/3", "2/3", 0.7206]], "relaxed_in": "r²SCAN", "starting_structure": "a calculated one from the Open Quantum Materials Database"}, "ground_state": {"method": "r²SCAN", "program": "our DFT code", "energy_above_hull_meV_per_atom": 0, "magnetic_order": "none"}, "notes_on_the_results": {"notes": ["Aligned by the mean electrostatic potential, HSE06's valence-band top lies 0.30 eV below r²SCAN's, and its conduction-band bottom level with r²SCAN's, whose gap is 1.31 eV with the supercell's settings. Unless it is said below, a deep level stays put while those edges move, so its depth changes by that edge's shift.", "At the level (0/−1) the hole is localised on a single P (one with 4 Na, 3 Rb and 2 Zn neighbours), though it is at the point of spreading. Its energy is taken from the orbital that it empties, in the distorted cell with that orbital filled, since r²SCAN would spread it out, and moves with the valence-band top from r²SCAN to HSE06. In our tests holes that spread this far over their neighbours came out 0.2 to 0.3 eV too deep in a cell of the usual size. It isn't known whether the defect can turn positive, since no starting structure put a second hole into the first one's distortion.", "At a charge of −1, it has 4 P at 2.62 to 3.13 Å and 3 Na at 2.88 Å, where Zn had 3 P at 2.34 Å, and lies 0.9 Å off the site. At a charge of 0 the defect has the localised hole. 29% of its orbital is on one P, with 35% in all on four more P and 6% on one Zn, up to 4.4 Å away. The first P's 2 bonds to Zn, of 2.28 Å, hardly change, its 4 bonds to Na, of 2.62 to 3.30 Å, lengthen by between 0.02 and 0.21 Å, and its 3 bonds to Rb, of 3.43 to 3.53 Å, change by between −0.05 and +0.07 Å.", "The following capture's numbers are only for information, and aren't settled, since the carrier is loosely trapped, and in GaN such a one's emission came out 0.8 eV too low. At a charge of 0 the defect can capture an electron from the conduction-band bottom, which frees 0.93 eV. The atoms then move, by 2.4 amu^½ Å in mass-weighted distance, and give 0.29 eV to phonons, so the emission peaks at 0.64 eV. Of that relaxation, 0.13 eV is the correction for the cell's size, mostly for the ions' polarisation beyond it. The motion and its forces are only those within the cell. By the forces that set off that motion, the phonons' mean energy is 26 meV, and so the Huang–Rhys factor is 11. That makes the band 0.20 eV wide at half its height in the cold, and 0.30 eV at 300 K. The two states' parabolas cross 0.35 eV up, which is the classical barrier to capture without light. Any error in HSE06's gap passes into these energies."]}, "run_times": {"this_property": ["Our DFT code, r²SCAN single point (6 atoms, 72 k-points): 6 s on 4 vCPUs (Intel Xeon).", "Our DFT code, HSE06 single point with band energies (6 atoms, 144 k-points, bands at 4 k-points): 75 s on 16 vCPUs (Intel Xeon).", "Our DFT code, r²SCAN single point with band energies (6 atoms, 144 k-points, bands at 4 k-points): 6 s on 4 vCPUs (Intel Xeon).", "Our DFT code, r²SCAN DFPT Γ-point phonons, permittivity and Born charges with their ground state (6 atoms, 243 k-points, 576-point k-mesh for the density and further k-points of its own for the field's response): 56 s on 16 vCPUs (Intel Xeon).", "pydefect, finite-size charge corrections, 11 runs: 1 to 4 s each on 4 vCPUs (AMD EPYC), summing to 23 s.", "Its runs, timed or not, include those on the perfect crystal, and any on an element, but not those behind its hull of competing phases."]}}